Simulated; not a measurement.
{"formula": "Cs2RbScF6", "space_group": "I4/m", "property": "spin–orbit splittings at the band edges", "method": {"name": "r²SCAN with spin–orbit coupling", "program": "dft", "known_error": "In our tests on 11 semiconductors with no atom heavier than tellurium, r²SCAN's split-off energies were typically 5% under the measured ones (in Carrier and Wei, arXiv:cond-mat/0403409), while its gaps are usually too narrow, and its spin splittings have had only one test against measurement (Sakano et al., arXiv:1205.3005)."}, "notes": ["The bands, and so the gap, were made self-consistent with spin–orbit coupling, with no atom moved.", "The crystal has an inversion, which with time reversal keeps every level twofold, so no band's spins are split.", "Coordinates of k are in the reciprocal axes of the conventional cell.", "The remaining notes are on the crystal's structure and ground state.", "The gap of a halide in r²SCAN is typically 25 to 35% too narrow, by our tests."], "values": {"r²SCAN_gap_without_the_coupling_eV": 7.6, "r²SCAN_gap_with_the_coupling_eV": 7.6, "valence_top_at": "near k = (0.21, 0.04, 1)", "conduction_bottom_at": "Γ", "valence_spin_splitting_meV": 0, "valence_spin_splitting_coefficient_α_eV_Å": 0, "conduction_spin_splitting_meV": 0, "conduction_spin_splitting_coefficient_α_eV_Å": 0}, "structure": {"cell": {"a": 6.595, "c": 9.444}, "sites": [["Cs", "4d", 0, 0.5, 0.25], ["Rb", "2a", 0, 0, 0], ["Sc", "2b", 0, 0, 0.5], ["F", "4e", 0, 0, 0.2857], ["F", "8h", 0.2501, 0.3228, 0]], "relaxed_in": "r²SCAN", "starting_structure": "a calculated one from the Alexandria database"}, "ground_state": {"method": "r²SCAN", "program": "dft", "energy_above_hull_meV_per_atom": 0, "magnetic_order": "none"}, "notes_on_the_results": {"notes": ["Without the coupling, neither edge is a threefold level that lies clear of the other bands, so no split-off energy is given."]}, "run_times": {"this_property": ["r²SCAN+SOC single point with band energies (10 atoms, 4×4×4 k-mesh, with a search for the band edges over many further k-points): 15 s on 16 vCPUs (Intel Xeon)."]}}